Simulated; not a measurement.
{"series": "A free film of a compound in the phase polar orthorhombic (Pca2₁) with (111) faces, 6 layers of cations thick, in a 1×2 cell, at its crystal's own lattice, with 2 × (OH⁻ added on the polarisation's positive face and H⁺ added on its negative one) in the cell, doped with 1 × (2 Y for the host's cation and 1 O vacancy) in the cell", "what_changes": "the compound", "about": "These values are gathered from the members' own records, and the series may have further members that aren't given here. A pair of members is compared in the methods that have both. The methods disagree on it if two put it in opposite orders, each by more than any stated margin, and it's otherwise too close to tell if one is within that margin. Signs are counted likewise. A percentage is null where the mean size is within the margin. Agreement between methods doesn't show that they're right.", "quantities": [{"quantity": "the segregation energy from the middle to the top layer, in eV for each atom of the first-named dopant", "methods_and_checks": ["Single points, in VASP unless another code is named, on r²SCAN+rVV10 structures that the learned potential PET-MAD searched, at 0 K with static nuclei. One-shot HSE06 is HSE06's energy and levels on r²SCAN+rVV10's orbitals, without self-consistency. Each member is in the lowest form that was found to keep its phase and its dopants' depth, and their sites in those needn't be alike. r²SCAN+rVV10's segregation energies, against 4 estimated from annealed surfaces (Y in ZrO2 and Al2O3, Ca in MgO and Mg in Al2O3): 143% off on average (our mark is 50%), and 3 are too large in size; 4 of 4 have the right sign. This missed our marks. Their trends across dopants, and the solution energies, are unchecked. A search with twice the effort, from another seed, found a lower form, by over 0.05 eV a cell, in 3 of 35 of the dopants' depths that keep their phase. The largest gain was 1.05 eV a cell, or 70% of their mean solution energy."], "members": [{"member": "HfO2", "note": "Its record lists doubts. Its top is the polarisation's negative face.", "r²SCAN+rVV10": -1.342, "r²SCAN": -1.306, "PBEsol": -1.183, "LDA": -1.152, "one-shot HSE06": -1.266}, {"member": "ZrO2", "note": "Its record lists doubts. Its top is the polarisation's negative face.", "r²SCAN+rVV10": -1.133, "r²SCAN": -1.111, "PBEsol": -1.006, "LDA": -0.975, "one-shot HSE06": -1.108}, {"member": "Hf0.5Zr0.5O2", "note": "Its record lists doubts. Its top is the polarisation's negative face.", "r²SCAN+rVV10": -1.438, "r²SCAN": -1.36, "PBEsol": -1.234, "LDA": -1.286, "one-shot HSE06": -1.302}], "agreement": {"margin": 0.03, "all methods": {"on_each_member's_sign": {"agree": 3, "disagree": 0}, "on_each_pair's_order": {"agree": 3, "disagree": 0}}, "r²SCAN against r²SCAN+rVV10": {"on_each_member's_sign": {"agree": 3, "disagree": 0}, "on_each_pair's_order": {"agree": 3, "disagree": 0}, "mean_difference": 0.0453, "mean_absolute_difference_as_percent_of_the_mean_size": 3.5, "mean_absolute_difference_in_changes_between_members_as_percent_of_their_mean_size": 18.4}, "PBEsol against r²SCAN+rVV10": {"on_each_member's_sign": {"agree": 3, "disagree": 0}, "on_each_pair's_order": {"agree": 3, "disagree": 0}, "mean_difference": 0.163, "mean_absolute_difference_as_percent_of_the_mean_size": 12.5, "mean_absolute_difference_in_changes_between_members_as_percent_of_their_mean_size": 25.2}, "LDA against r²SCAN+rVV10": {"on_each_member's_sign": {"agree": 3, "disagree": 0}, "on_each_pair's_order": {"agree": 3, "disagree": 0}, "mean_difference": 0.167, "mean_absolute_difference_as_percent_of_the_mean_size": 12.8, "mean_absolute_difference_in_changes_between_members_as_percent_of_their_mean_size": 12.5}, "one-shot HSE06 against r²SCAN+rVV10": {"on_each_member's_sign": {"agree": 3, "disagree": 0}, "on_each_pair's_order": {"agree": 3, "disagree": 0}, "mean_difference": 0.079, "mean_absolute_difference_as_percent_of_the_mean_size": 6.1, "mean_absolute_difference_in_changes_between_members_as_percent_of_their_mean_size": 36.4}}}, {"quantity": "the segregation energy from the middle to the bottom layer, in eV for each atom of the first-named dopant", "methods_and_checks": ["Single points, in VASP unless another code is named, on r²SCAN+rVV10 structures that the learned potential PET-MAD searched, at 0 K with static nuclei. One-shot HSE06 is HSE06's energy and levels on r²SCAN+rVV10's orbitals, without self-consistency. Each member is in the lowest form that was found to keep its phase and its dopants' depth, and their sites in those needn't be alike. r²SCAN+rVV10's segregation energies, against 4 estimated from annealed surfaces (Y in ZrO2 and Al2O3, Ca in MgO and Mg in Al2O3): 143% off on average (our mark is 50%), and 3 are too large in size; 4 of 4 have the right sign. This missed our marks. Their trends across dopants, and the solution energies, are unchecked. A search with twice the effort, from another seed, found a lower form, by over 0.05 eV a cell, in 3 of 35 of the dopants' depths that keep their phase. The largest gain was 1.05 eV a cell, or 70% of their mean solution energy."], "members": [{"member": "HfO2", "note": "Its record lists doubts. Its top is the polarisation's negative face.", "r²SCAN+rVV10": -1.748, "r²SCAN": -1.734, "PBEsol": -1.607, "LDA": -1.643, "one-shot HSE06": -1.762}, {"member": "ZrO2", "note": "Its record lists doubts. Its top is the polarisation's negative face.", "r²SCAN+rVV10": -1.457, "r²SCAN": -1.453, "PBEsol": -1.389, "LDA": -1.418, "one-shot HSE06": -1.548}, {"member": "Hf0.5Zr0.5O2", "note": "Its record lists doubts. Its top is the polarisation's negative face.", "r²SCAN+rVV10": -1.753, "r²SCAN": -1.692, "PBEsol": -1.611, "LDA": -1.728, "one-shot HSE06": -1.744}], "agreement": {"margin": 0.03, "all methods": {"on_each_member's_sign": {"agree": 3, "disagree": 0}, "on_each_pair's_order": {"agree": 2, "disagree": 1}}, "r²SCAN against r²SCAN+rVV10": {"on_each_member's_sign": {"agree": 3, "disagree": 0}, "on_each_pair's_order": {"agree": 2, "disagree": 0, "too_close_to_tell": 1}, "mean_difference": 0.0263, "mean_absolute_difference_as_percent_of_the_mean_size": 1.6, "mean_absolute_difference_in_changes_between_members_as_percent_of_their_mean_size": 19.3}, "PBEsol against r²SCAN+rVV10": {"on_each_member's_sign": {"agree": 3, "disagree": 0}, "on_each_pair's_order": {"agree": 2, "disagree": 0, "too_close_to_tell": 1}, "mean_difference": 0.117, "mean_absolute_difference_as_percent_of_the_mean_size": 7.1, "mean_absolute_difference_in_changes_between_members_as_percent_of_their_mean_size": 25.0}, "LDA against r²SCAN+rVV10": {"on_each_member's_sign": {"agree": 3, "disagree": 0}, "on_each_pair's_order": {"agree": 2, "disagree": 0, "too_close_to_tell": 1}, "mean_difference": 0.0563, "mean_absolute_difference_as_percent_of_the_mean_size": 3.4, "mean_absolute_difference_in_changes_between_members_as_percent_of_their_mean_size": 27.0}, "one-shot HSE06 against r²SCAN+rVV10": {"on_each_member's_sign": {"agree": 3, "disagree": 0}, "on_each_pair's_order": {"agree": 2, "disagree": 0, "too_close_to_tell": 1}, "mean_difference": -0.032, "mean_absolute_difference_as_percent_of_the_mean_size": 2.3, "mean_absolute_difference_in_changes_between_members_as_percent_of_their_mean_size": 33.8}}}, {"quantity": "the solution energy in the middle, against the dopants' and the host's own compounds, in eV for each atom of the first-named dopant", "methods_and_checks": ["Single points, in VASP unless another code is named, on r²SCAN+rVV10 structures that the learned potential PET-MAD searched, at 0 K with static nuclei. One-shot HSE06 is HSE06's energy and levels on r²SCAN+rVV10's orbitals, without self-consistency. Each member is in the lowest form that was found to keep its phase and its dopants' depth, and their sites in those needn't be alike. r²SCAN+rVV10's segregation energies, against 4 estimated from annealed surfaces (Y in ZrO2 and Al2O3, Ca in MgO and Mg in Al2O3): 143% off on average (our mark is 50%), and 3 are too large in size; 4 of 4 have the right sign. This missed our marks. Their trends across dopants, and the solution energies, are unchecked. A search with twice the effort, from another seed, found a lower form, by over 0.05 eV a cell, in 3 of 35 of the dopants' depths that keep their phase. The largest gain was 1.05 eV a cell, or 70% of their mean solution energy."], "members": [{"member": "HfO2", "note": "Its record lists doubts. Its top is the polarisation's negative face.", "r²SCAN+rVV10": 0.62, "r²SCAN": 0.616, "PBEsol": 0.54, "LDA": 0.47, "one-shot HSE06": 0.582}, {"member": "ZrO2", "note": "Its record lists doubts. Its top is the polarisation's negative face.", "r²SCAN+rVV10": 0.516, "r²SCAN": 0.515, "PBEsol": 0.441, "LDA": 0.385, "one-shot HSE06": 0.487}, {"member": "Hf0.5Zr0.5O2", "note": "Its record lists doubts. Its top is the polarisation's negative face.", "r²SCAN+rVV10": 0.682, "r²SCAN": 0.646, "PBEsol": 0.576, "LDA": 0.57, "one-shot HSE06": 0.609}], "agreement": {"margin": 0.03, "all methods": {"on_each_member's_sign": {"agree": 3, "disagree": 0}, "on_each_pair's_order": {"agree": 2, "disagree": 0, "too_close_to_tell": 1}}, "r²SCAN against r²SCAN+rVV10": {"on_each_member's_sign": {"agree": 3, "disagree": 0}, "on_each_pair's_order": {"agree": 2, "disagree": 0, "too_close_to_tell": 1}, "mean_difference": -0.0137, "mean_absolute_difference_as_percent_of_the_mean_size": 2.3, "mean_absolute_difference_in_changes_between_members_as_percent_of_their_mean_size": 21.1}, "PBEsol against r²SCAN+rVV10": {"on_each_member's_sign": {"agree": 3, "disagree": 0}, "on_each_pair's_order": {"agree": 3, "disagree": 0}, "mean_difference": -0.087, "mean_absolute_difference_as_percent_of_the_mean_size": 14.4, "mean_absolute_difference_in_changes_between_members_as_percent_of_their_mean_size": 18.7}, "LDA against r²SCAN+rVV10": {"on_each_member's_sign": {"agree": 3, "disagree": 0}, "on_each_pair's_order": {"agree": 3, "disagree": 0}, "mean_difference": -0.131, "mean_absolute_difference_as_percent_of_the_mean_size": 21.6, "mean_absolute_difference_in_changes_between_members_as_percent_of_their_mean_size": 22.9}, "one-shot HSE06 against r²SCAN+rVV10": {"on_each_member's_sign": {"agree": 3, "disagree": 0}, "on_each_pair's_order": {"agree": 2, "disagree": 0, "too_close_to_tell": 1}, "mean_difference": -0.0467, "mean_absolute_difference_as_percent_of_the_mean_size": 7.7, "mean_absolute_difference_in_changes_between_members_as_percent_of_their_mean_size": 26.5}}}, {"quantity": "the solution energy in the top layer, against the dopants' and the host's own compounds, in eV for each atom of the first-named dopant", "methods_and_checks": ["Single points, in VASP unless another code is named, on r²SCAN+rVV10 structures that the learned potential PET-MAD searched, at 0 K with static nuclei. One-shot HSE06 is HSE06's energy and levels on r²SCAN+rVV10's orbitals, without self-consistency. Each member is in the lowest form that was found to keep its phase and its dopants' depth, and their sites in those needn't be alike. r²SCAN+rVV10's segregation energies, against 4 estimated from annealed surfaces (Y in ZrO2 and Al2O3, Ca in MgO and Mg in Al2O3): 143% off on average (our mark is 50%), and 3 are too large in size; 4 of 4 have the right sign. This missed our marks. Their trends across dopants, and the solution energies, are unchecked. A search with twice the effort, from another seed, found a lower form, by over 0.05 eV a cell, in 3 of 35 of the dopants' depths that keep their phase. The largest gain was 1.05 eV a cell, or 70% of their mean solution energy."], "members": [{"member": "HfO2", "note": "Its record lists doubts. Its top is the polarisation's negative face.", "r²SCAN+rVV10": -0.721, "r²SCAN": -0.69, "PBEsol": -0.643, "LDA": -0.682, "one-shot HSE06": -0.684}, {"member": "ZrO2", "note": "Its record lists doubts. Its top is the polarisation's negative face.", "r²SCAN+rVV10": -0.617, "r²SCAN": -0.596, "PBEsol": -0.565, "LDA": -0.589, "one-shot HSE06": -0.621}, {"member": "Hf0.5Zr0.5O2", "note": "Its record lists doubts. Its top is the polarisation's negative face.", "r²SCAN+rVV10": -0.756, "r²SCAN": -0.715, "PBEsol": -0.658, "LDA": -0.716, "one-shot HSE06": -0.693}], "agreement": {"margin": 0.03, "all methods": {"on_each_member's_sign": {"agree": 3, "disagree": 0}, "on_each_pair's_order": {"agree": 2, "disagree": 0, "too_close_to_tell": 1}}, "r²SCAN against r²SCAN+rVV10": {"on_each_member's_sign": {"agree": 3, "disagree": 0}, "on_each_pair's_order": {"agree": 2, "disagree": 0, "too_close_to_tell": 1}, "mean_difference": 0.031, "mean_absolute_difference_as_percent_of_the_mean_size": 4.4, "mean_absolute_difference_in_changes_between_members_as_percent_of_their_mean_size": 14.4}, "PBEsol against r²SCAN+rVV10": {"on_each_member's_sign": {"agree": 3, "disagree": 0}, "on_each_pair's_order": {"agree": 2, "disagree": 0, "too_close_to_tell": 1}, "mean_difference": 0.076, "mean_absolute_difference_as_percent_of_the_mean_size": 10.9, "mean_absolute_difference_in_changes_between_members_as_percent_of_their_mean_size": 33.1}, "LDA against r²SCAN+rVV10": {"on_each_member's_sign": {"agree": 3, "disagree": 0}, "on_each_pair's_order": {"agree": 3, "disagree": 0}, "mean_difference": 0.0357, "mean_absolute_difference_as_percent_of_the_mean_size": 5.1, "mean_absolute_difference_in_changes_between_members_as_percent_of_their_mean_size": 8.6}, "one-shot HSE06 against r²SCAN+rVV10": {"on_each_member's_sign": {"agree": 3, "disagree": 0}, "on_each_pair's_order": {"agree": 2, "disagree": 0, "too_close_to_tell": 1}, "mean_difference": 0.032, "mean_absolute_difference_as_percent_of_the_mean_size": 5.0, "mean_absolute_difference_in_changes_between_members_as_percent_of_their_mean_size": 48.2}}}, {"quantity": "the change in the top's vacuum level over the bottom's, with the dopants in the top layer, in eV", "methods_and_checks": ["Single points, in VASP unless another code is named, on r²SCAN+rVV10 structures that the learned potential PET-MAD searched, at 0 K with static nuclei. One-shot HSE06 is HSE06's energy and levels on r²SCAN+rVV10's orbitals, without self-consistency. Each member is in the lowest form that was found to keep its phase and its dopants' depth, and their sites in those needn't be alike. It hasn't been checked against measurements. A search with twice the effort, from another seed, found a lower form, by over 0.05 eV a cell, in 3 of 35 of the dopants' depths that keep their phase. The largest gain was 1.05 eV a cell, or 70% of their mean solution energy. With hydrogen on the faces, the levels depend on which of several nearly tied arrangements is lowest. In 33 of our first 94 watered films with several forms, those within 0.1 eV of each other differed by over 0.5 eV in the vacuum's step, and by up to 1.9 eV, or 30% of an ionisation energy. A doped film often has several nearly tied forms, and which is lowest can change the vacuum's step by 1 eV, or as much as its whole size."], "members": [{"member": "HfO2", "note": "Its record lists doubts. Its top is the polarisation's negative face.", "r²SCAN+rVV10": -0.47, "r²SCAN": -0.47, "PBEsol": -0.44, "LDA": -0.45}, {"member": "ZrO2", "note": "Its record lists doubts. Its top is the polarisation's negative face.", "r²SCAN+rVV10": -0.4, "r²SCAN": -0.41, "PBEsol": -0.39, "LDA": -0.4}, {"member": "Hf0.5Zr0.5O2", "note": "Its record lists doubts. Its top is the polarisation's negative face.", "r²SCAN+rVV10": -0.52, "r²SCAN": -0.52, "PBEsol": -0.49, "LDA": -0.5}], "agreement": {"margin": 0.05, "all methods": {"on_each_member's_sign": {"agree": 3, "disagree": 0}, "on_each_pair's_order": {"agree": 1, "disagree": 0, "too_close_to_tell": 2}}, "r²SCAN against r²SCAN+rVV10": {"on_each_member's_sign": {"agree": 3, "disagree": 0}, "on_each_pair's_order": {"agree": 2, "disagree": 0, "too_close_to_tell": 1}, "mean_difference": -0.00333, "mean_absolute_difference_as_percent_of_the_mean_size": 0.7, "mean_absolute_difference_in_changes_between_members_as_percent_of_their_mean_size": 8.3}, "PBEsol against r²SCAN+rVV10": {"on_each_member's_sign": {"agree": 3, "disagree": 0}, "on_each_pair's_order": {"agree": 1, "disagree": 0, "too_close_to_tell": 2}, "mean_difference": 0.0233, "mean_absolute_difference_as_percent_of_the_mean_size": 5.0, "mean_absolute_difference_in_changes_between_members_as_percent_of_their_mean_size": 16.7}, "LDA against r²SCAN+rVV10": {"on_each_member's_sign": {"agree": 3, "disagree": 0}, "on_each_pair's_order": {"agree": 1, "disagree": 0, "too_close_to_tell": 2}, "mean_difference": 0.0133, "mean_absolute_difference_as_percent_of_the_mean_size": 2.9, "mean_absolute_difference_in_changes_between_members_as_percent_of_their_mean_size": 16.7}}}]}